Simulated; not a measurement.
{"material": "amorphous SiO₂/largely crystalline HfO₂ with an oxide layer of 50% Al and 50% Dy", "family": "dipole layers between amorphous silica and largely crystalline hafnia", "design": {"dopant": "Al", "codopant": "Dy", "share": 50}, "added_cations_1e14_per_cm2": {"Al": 3.63, "Dy": 3.63}, "method": "Learned potentials made this structure. NEP89 quenched the two films, and PET-MAD relaxed them, and then, with every mass set to 25 u, melted the middle of the stack at 5000 K, held it at 3200 K for 4.5 ps, cooled it to 1400 K in 9 ps and then to 100 K, and relaxed it. r²SCAN in our DFT code at 500 eV (PAW, Γ point, dipole correction) then relaxed it for up to 12 steps, towards 0.12 eV/Å. Atoms tagged 0 stayed where the potentials put them, and those tagged 2 moved as one body. The undoped stacks' and crystalline oxides' values were calculated beforehand in our DFT code, with the same PAW files. A threshold shift is the vacuum step of a blank, which is the same stack with a layer of HfO₂, less this stack's. The learned potential is poor for open 4f shells, so it melted Y in place of Dy, and only the DFT relaxation tells the two apart. There Dy is trivalent, with its 4f electrons held in the core, so their levels are left out of the gap.", "check_against_measurements": "This method missed its check: for six elements, differences between mean shifts were 0.32 V off, where 0.25 was allowed and predicting no change gives 0.44. That supports a large change's direction, and not its size. The other quantities are unchecked. Measured with Al alone, in other stacks: +40 mV for each 10¹⁴/cm² (Suarez-Segovia et al., IEEE Electron Device Letters), and +0.12 V for 0.56 nm of its oxide (Zheng et al., IEEE Transactions on Electron Devices, 2022). Measured with Dy alone, in other stacks: about −0.25 V from a 1 nm cap, of which an unknown share reached the interface (Van Elshocht et al., Journal of Vacuum Science and Technology B 27, 209, 2009).", "limits": "There is no silicon channel, gate metal or fixed charge, and the layer was put at the interface by hand. The potentials have no explicit long-range electrostatics. PET-MAD's energies favour large dipoles more than r²SCAN's do, so it probably exaggerates differences between layers. The slab's free faces can set its gap. The melt's height is fixed by an assumed volume for each oxide, which the added thickness mostly repeats.", "note": "This is one small glass. Its step scatters from glass to glass by 0.6 to 1.2 V, depending on the layer, so only the mean of many is a prediction. A state's shares are as our DFT code divides it among the atoms, and another division would give other shares.", "caution": "Some of these results are doubtful; see the notes after them.", "zero_of_the_shifts": "The blank only adds HfO₂ to HfO₂, which should shift nothing, yet its vacuum step lies 0.26 ± 0.05 V from that of the stack with no layer, for an unknown cause. So the zero of these shifts is unsure by about that much, and those from the blank were mostly more negative than the measured ones. This layer's mean shift is negative from the blank and positive from the stack with no layer, so the calculation doesn't show which way it moves a threshold.", "threshold_shift_of_all_cells_V": {"mean": -0.203, "standard_error": 0.077, "cells": 127, "mean_from_the_stack_with_no_layer": 0.067}, "r2SCAN": {"vacuum_step_hafnia_less_silica_eV": -2.11, "slab_gap_eV": 4.212, "highest_filled_state_shares": {"O": 0.96, "Si": 0.03, "Hf": 0.0, "Dy": 0.0, "Al": 0.01}, "lowest_empty_state_shares": {"O": 0.38, "Si": 0.0, "Hf": 0.58, "Dy": 0.04, "Al": 0.0}, "threshold_shift_V": 0.965, "largest_force_left_eV_per_angstrom": 0.088, "dopants": {"Al": {"effective_coordination_number": 3.9, "oxygen_bond_angstrom": 1.748, "share_of_its_oxygens_on_Si": 0.69, "share_of_its_oxygens_on_Hf": 0.31}, "Dy": {"effective_coordination_number": 5.5, "oxygen_bond_angstrom": 2.294, "share_of_its_oxygens_on_Si": 0.5, "share_of_its_oxygens_on_Hf": 0.67}}, "Si_O_Si_bridges": 39, "oxygens_on_one_Si": 18, "O_O_bonds": 0}, "structure_from_the_learned_potentials": {"cell_angstrom": [10.5, 10.5, 29.0], "elements": "O O O O O O O O O Si O O Si Si O Si Si Si O O O O O O O Si O O O O O Si O O O O O O O O O O Si Si Si O Si O O O Si O O O Si Si O O Si Si Si O Si O Si Si O O Si O Si Si O Hf O O Hf Hf Hf O O Hf Hf O O O O Hf O O O O Hf Hf Hf Hf Hf O O O O Hf Hf O O O Hf O Hf O O O Hf Hf O O Hf O O Hf O Hf O O O Hf Hf O O O O O O Hf O O O O O O O O O O O Dy Dy O Dy O O Al Al O O O O O O O Al O Dy Al", "tags": "01101110110101000101001000100111001000011100110111111101000100000100111121112212122111121122111111222112222212221121222222121221111122122212111111111111111111111111", "positions_angstrom": [[2.528, 2.356, 7.832], [2.402, 7.321, 11.008], [0.097, 8.339, 10.16], [9.384, 2.866, 5.559], [2.021, 0.244, 17.909], [0.637, 5.551, 11.681], [1.236, 9.738, 13.082], [5.701, 1.542, 8.217], [3.934, 1.518, 10.051], [1.684, 8.254, 9.863], [9.777, 0.232, 5.828], [8.222, 9.086, 10.555], [1.121, 2.605, 8.606], [1.34, 0.669, 13.764], [4.651, 5.591, 5.289], [5.046, 5.304, 8.443], [5.757, 1.38, 6.604], [9.601, 9.629, 9.918], [10.267, 6.33, 7.644], [7.538, 2.255, 13.247], [6.161, 8.542, 7.946], [0.676, 4.146, 8.449], [3.095, 4.856, 12.275], [8.3, 8.687, 6.277], [2.06, 7.514, 8.43], [2.782, 2.344, 6.213], [4.787, 9.366, 14.31], [6.246, 7.569, 5.504], [6.214, 5.723, 7.412], [9.87, 0.497, 10.722], [2.026, 9.863, 9.904], [9.691, 4.945, 11.38], [2.756, 3.814, 5.525], [6.211, 10.37, 6.13], [6.359, 2.134, 10.79], [10.495, 1.789, 7.764], [9.468, 9.701, 8.283], [2.093, 6.323, 6.12], [4.251, 1.66, 5.991], [4.302, 9.483, 9.212], [1.262, 2.334, 10.146], [5.878, 8.297, 10.756], [6.706, 8.83, 6.45], [8.045, 3.649, 6.145], [2.118, 6.107, 12.062], [6.36, 8.464, 16.262], [3.29, 5.213, 6.108], [7.272, 7.968, 12.831], [3.766, 10.114, 11.796], [4.766, 6.678, 9.251], [4.896, 8.442, 15.568], [5.29, 3.949, 9.337], [6.622, 10.441, 12.245], [8.607, 5.589, 12.467], [1.117, 7.121, 7.158], [6.462, 1.571, 12.313], [1.428, 1.684, 5.564], [7.371, 4.934, 5.317], [9.78, 4.975, 8.411], [3.516, 10.439, 10.263], [6.162, 5.963, 5.806], [6.855, 2.518, 6.169], [9.676, 9.382, 6.712], [8.59, 4.231, 7.585], [10.389, 1.69, 6.132], [5.296, 8.219, 9.263], [3.717, 4.89, 7.638], [0.492, 8.458, 6.467], [7.027, 9.005, 11.604], [9.2, 5.266, 9.887], [5.285, 2.321, 9.573], [8.435, 7.008, 13.354], [3.49, 9.008, 23.711], [3.729, 3.788, 17.453], [9.791, 9.645, 17.559], [7.389, 6.887, 17.948], [1.741, 2.607, 23.281], [1.742, 7.856, 23.278], [0.008, 3.914, 17.476], [6.993, 6.567, 23.647], [5.229, 2.421, 17.492], [3.49, 5.192, 22.18], [5.241, 7.855, 23.279], [9.62, 3.386, 11.784], [3.309, 5.878, 17.852], [5.241, 10.418, 18.146], [6.924, 5.457, 20.131], [10.494, 10.442, 22.18], [3.572, 8.636, 16.554], [0.04, 5.427, 19.99], [10.489, 3.758, 23.704], [5.24, 9.322, 21.891], [1.811, 1.654, 19.434], [5.269, 1.452, 19.493], [5.155, 6.11, 19.422], [0.835, 9.966, 16.464], [7.084, 3.255, 17.509], [0.835, 5.737, 17.478], [10.492, 6.568, 23.647], [3.492, 1.318, 23.653], [1.742, 4.071, 21.889], [6.609, 6.2, 16.214], [3.619, 9.35, 18.492], [8.743, 9.326, 21.887], [1.743, 1.345, 21.699], [8.744, 6.597, 21.693], [8.741, 2.605, 23.274], [10.492, 9.01, 23.705], [8.691, 1.542, 19.575], [6.988, 3.756, 23.7], [5.238, 1.343, 21.693], [6.992, 1.316, 23.644], [8.664, 6.141, 19.467], [1.754, 6.245, 19.299], [5.241, 6.594, 21.695], [10.057, 3.654, 15.639], [5.239, 2.606, 23.274], [8.74, 4.075, 21.886], [8.747, 1.346, 21.691], [10.49, 5.191, 22.179], [1.744, 6.593, 21.695], [6.991, 10.44, 22.178], [10.494, 0.096, 20.022], [3.491, 3.759, 23.706], [1.097, 8.257, 15.525], [6.99, 5.192, 22.179], [3.491, 10.441, 22.184], [4.999, 8.009, 19.095], [0.379, 0.723, 15.08], [5.622, 4.956, 17.761], [3.43, 5.394, 20.14], [3.45, 0.151, 20.06], [1.744, 9.32, 21.887], [8.742, 7.858, 23.275], [7.189, 0.074, 19.948], [3.491, 6.566, 23.651], [10.491, 1.317, 23.65], [5.239, 4.073, 21.884], [8.653, 4.507, 18.138], [6.992, 9.008, 23.704], [7.002, 4.194, 15.72], [1.58, 8.238, 18.967], [8.281, 1.66, 17.607], [9.102, 8.07, 19.433], [1.111, 1.958, 12.814], [7.219, 9.104, 18.201], [8.552, 3.86, 14.13], [10.447, 2.565, 19.258], [2.524, 6.458, 15.833], [8.021, 6.349, 14.779], [4.977, 1.769, 13.066], [4.207, 0.145, 13.344], [10.458, 9.086, 19.125], [9.804, 7.759, 13.349], [1.998, 6.83, 13.554], [6.939, 2.671, 19.586], [3.612, 2.655, 19.461], [1.867, 3.033, 17.754], [2.878, 0.936, 14.28], [4.804, 6.781, 15.347], [0.09, 1.948, 11.325], [3.256, 4.178, 15.532], [3.205, 3.152, 13.53], [0.881, 8.198, 13.753]]}, "structure_after_r2SCAN": {"cell_angstrom": [10.5, 10.5, 29.0], "elements": "O O O O O O O O O Si O O Si Si O Si Si Si O O O O O O O Si O O O O O Si O O O O O O O O O O Si Si Si O Si O O O Si O O O Si Si O O Si Si Si O Si O Si Si O O Si O Si Si O Hf O O Hf Hf Hf O O Hf Hf O O O O Hf O O O O Hf Hf Hf Hf Hf O O O O Hf Hf O O O Hf O Hf O O O Hf Hf O O Hf O O Hf O Hf O O O Hf Hf O O O O O O Hf O O O O O O O O O O O Dy Dy O Dy O O Al Al O O O O O O O Al O Dy Al", "tags": "01101110110101000101001000100111001000011100110111111101000100000100111121112212122111121122111111222112222212221121222222121221111122122212111111111111111111111111", "positions_angstrom": [[2.528, 2.356, 7.832], [2.432, 7.275, 11.002], [0.117, 8.3, 10.162], [9.384, 2.866, 5.559], [1.959, -0.112, 17.777], [0.685, 5.486, 11.613], [1.28, 9.574, 13.069], [5.701, 1.542, 8.217], [3.93, 1.518, 10.061], [1.705, 8.226, 9.872], [9.777, 0.232, 5.828], [8.245, 9.01, 10.555], [1.121, 2.605, 8.606], [1.388, 0.512, 13.739], [4.651, 5.591, 5.289], [5.046, 5.304, 8.443], [5.757, 1.38, 6.604], [9.61, 9.577, 9.909], [10.267, 6.33, 7.644], [7.612, 2.114, 13.185], [6.161, 8.542, 7.946], [0.676, 4.146, 8.449], [3.143, 4.761, 12.206], [8.3, 8.687, 6.277], [2.06, 7.514, 8.43], [2.782, 2.344, 6.213], [4.809, 9.161, 14.245], [6.246, 7.569, 5.504], [6.214, 5.723, 7.412], [9.879, 0.434, 10.728], [2.044, 9.834, 9.914], [9.74, 4.874, 11.35], [2.756, 3.814, 5.525], [6.211, 10.37, 6.13], [6.355, 2.078, 10.789], [10.495, 1.789, 7.764], [9.468, 9.701, 8.283], [2.093, 6.323, 6.12], [4.251, 1.66, 5.991], [4.333, 9.487, 9.228], [1.27, 2.309, 10.141], [5.893, 8.227, 10.748], [6.706, 8.83, 6.45], [8.045, 3.649, 6.145], [2.169, 6.015, 12.01], [6.358, 8.123, 16.153], [3.29, 5.213, 6.108], [7.3, 7.864, 12.819], [3.776, 10.097, 11.792], [4.742, 6.676, 9.237], [4.913, 8.129, 15.421], [5.297, 3.946, 9.348], [6.628, 10.338, 12.238], [8.665, 5.511, 12.433], [1.117, 7.121, 7.158], [6.485, 1.468, 12.291], [1.428, 1.684, 5.564], [7.371, 4.934, 5.317], [9.78, 4.975, 8.411], [3.526, 10.432, 10.265], [6.162, 5.963, 5.806], [6.855, 2.518, 6.169], [9.676, 9.382, 6.712], [8.59, 4.231, 7.585], [10.389, 1.69, 6.132], [5.3, 8.205, 9.257], [3.717, 4.89, 7.638], [0.492, 8.458, 6.467], [7.05, 8.908, 11.596], [9.195, 5.226, 9.889], [5.285, 2.315, 9.57], [8.438, 6.881, 13.354], [3.457, 8.59, 23.581], [3.699, 3.461, 17.327], [9.641, 9.322, 17.502], [7.343, 6.527, 17.862], [1.708, 2.189, 23.15], [1.708, 7.438, 23.148], [0.012, 3.6, 17.378], [6.959, 6.149, 23.517], [5.193, 2.074, 17.364], [3.457, 4.774, 22.05], [5.208, 7.438, 23.149], [9.686, 3.322, 11.786], [3.294, 5.544, 17.75], [5.224, 10.052, 18.012], [6.887, 5.058, 20.006], [10.461, 10.025, 22.05], [3.602, 8.257, 16.427], [0.024, 5.016, 19.853], [10.455, 3.34, 23.574], [5.206, 8.905, 21.761], [1.789, 1.278, 19.325], [5.24, 1.075, 19.356], [5.119, 5.748, 19.318], [0.666, 9.761, 16.388], [7.051, 2.884, 17.372], [0.824, 5.425, 17.366], [10.458, 6.15, 23.517], [3.459, 0.9, 23.523], [1.708, 3.654, 21.759], [6.558, 5.866, 16.121], [3.604, 8.988, 18.34], [8.71, 8.909, 21.757], [1.71, 0.927, 21.569], [8.711, 6.18, 21.563], [8.708, 2.187, 23.143], [10.459, 8.592, 23.575], [8.656, 1.142, 19.433], [6.955, 3.338, 23.57], [5.204, 0.926, 21.563], [6.959, 0.899, 23.514], [8.628, 5.738, 19.346], [1.732, 5.887, 19.195], [5.208, 6.177, 21.565], [10.086, 3.423, 15.536], [5.206, 2.188, 23.144], [8.707, 3.657, 21.756], [8.713, 0.929, 21.561], [10.457, 4.774, 22.048], [1.71, 6.176, 21.565], [6.958, 10.022, 22.048], [10.471, -0.31, 19.911], [3.458, 3.341, 23.576], [1.098, 8.071, 15.524], [6.957, 4.774, 22.048], [3.458, 10.023, 22.054], [4.919, 7.639, 19.004], [0.365, 0.572, 15.014], [5.585, 4.596, 17.647], [3.403, 4.986, 20.013], [3.414, -0.242, 19.928], [1.711, 8.902, 21.757], [8.709, 7.44, 23.145], [7.154, -0.327, 19.83], [3.458, 6.149, 23.52], [10.458, 0.899, 23.52], [5.205, 3.655, 21.754], [8.631, 4.118, 18.025], [6.958, 8.59, 23.574], [7.02, 3.903, 15.618], [1.554, 7.869, 18.861], [8.224, 1.277, 17.467], [9.108, 7.649, 19.32], [1.177, 1.803, 12.78], [7.263, 8.752, 18.057], [8.596, 3.743, 14.036], [10.412, 2.153, 19.123], [2.512, 6.208, 15.769], [7.985, 6.117, 14.716], [5.03, 1.655, 13.095], [4.268, 0.015, 13.354], [10.43, 8.69, 19.011], [9.796, 7.647, 13.466], [2.009, 6.682, 13.524], [6.922, 2.281, 19.456], [3.589, 2.263, 19.357], [1.849, 2.702, 17.664], [2.914, 0.781, 14.275], [4.807, 6.473, 15.17], [0.124, 1.868, 11.318], [3.233, 3.926, 15.429], [3.213, 2.992, 13.398], [0.909, 8.046, 13.744]]}, "notes_on_the_results": {"known_limit": "Where our DFT code holds a lanthanide's 4f shell in the core, it uses pslibrary's PAW files with an added f projector. That projector was set by agreement with VASP, so a repeat in VASP isn't wholly independent. "}, "run_times": ["melt and quench of 2 cells with the learned potential PET-MAD, 64 runs (164 atoms): 2,225 to 6,183 s each on 4 vCPUs (AMD EPYC, Intel Xeon).", "r²SCAN relaxation in our DFT code, 128 runs (164 atoms): 113 to 864 s each on 16 vCPUs (AMD EPYC, Intel Xeon).", "HSE06 single point in our DFT code, 4 runs (164 atoms): 510 to 821 s each on 16 vCPUs (AMD EPYC, Intel Xeon)."]}